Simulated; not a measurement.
{"formula": "Ra2AsBr", "space_group": "R-3m", "property": "relaxed structure and formation energy", "method": {"name": "r²SCAN+rVV10", "program": "dft", "known_error": "On compounds with a large volume per atom in our tests, it missed measured formation enthalpies by 0.06 eV per atom and volumes by 1.7% on average."}, "notes": ["A learned potential took the relaxation's first steps, and DFT finished it. No distortion of lower symmetry was looked for, except any that an order of spins or orbitals brings, so the crystal may be unstable against one.", "The values with spin–orbit coupling rest on a further run, with no atom moved. All the others leave it out.", "The hull is built from a list of measured and predicted phases of these elements, in the same method. Most of those were relaxed by a learned potential and then loosely by DFT, which in a few left the potential's cell as it was.", "The formation energy is relative to bcc Ra, grey As and solid Br₂.", "Our list of phases has no other structure of this formula, so none was compared.", "Nearly all the compounds of Ra from which the hull is built are copies of like elements' compounds, so a missing competing phase is likelier than usual.", "Radium has no stable isotope, so this crystal is radioactive.", "The gap in r²SCAN+rVV10 is typically 20 to 30% too narrow, by our tests."], "structure": {"cell": {"a": 4.906, "c": 23.971}, "sites": [["Ra", "6c", 0, 0, 0.2598], ["As", "3a", 0, 0, 0], ["Br", "3b", 0, 0, 0.5]], "relaxed_in": "r²SCAN+rVV10", "before_relaxation": {"source": "a guess, made by putting other elements into another crystal's structure, with its cell estimated from like compounds, by learned potentials and a fit to DFT's volumes", "space_group": "R-3m", "cell": {"a": 4.951, "c": 24.157}, "sites": [["Ra", "6c", 0, 0, 0.259], ["As", "3a", 0, 0, 0], ["Br", "3b", 0, 0, 0.5]]}}, "values": {"formation_energy_eV_per_atom": -1.757, "energy_above_hull_meV_per_atom": 0, "cohesive_energy_eV_per_atom": 3.73, "band_gap_eV": 1.4, "gap_is_direct": true, "least_direct_gap_eV": 1.4, "density_g_per_cm3": 6.05, "volume_Å3_per_atom": 41.63, "magnetic_order": "none", "formation_energy_with_spin_orbit_eV_per_atom": -1.756, "band_gap_with_spin_orbit_eV": 1.3, "least_direct_gap_with_spin_orbit_eV": 1.3, "dimensions_of_bonding": 3, "is_polar": false, "nearest_neighbours_Å": {"Ra–As": 3.34, "Ra–Br": 3.61}, "neighbours": {"Ra": "3 As at 3.34 Å and 3 Br at 3.61 Å [RaAs₃Br₃ octahedron, angles 86 to 95°]", "As": "6 Ra at 3.34 Å", "Br": "6 Ra at 3.61 Å"}, "lowest_mixture_of_other_formulas": [{"formula": "Ra8As5Br", "space_group": "I-4", "share_of_atoms": 0.7, "formation_energy_eV_per_atom": -1.38, "structure_is_by_analogy": true}, {"formula": "RaBr2", "space_group": "Pnma", "share_of_atoms": 0.3, "formation_energy_eV_per_atom": -2.511, "structure_is_by_analogy": true}], "energy_above_that_mixture_meV_per_atom": -37}, "notes_on_the_results": {"notes": ["Through its 3 As and 3 Br, Ra shares edges with 12 Ra, and corners with 6 Ra (Ra–As/Br–Ra 180°).", "The relaxed crystal is itself among the listed phases, one built by analogy with a form of Ba₂AsBr.", "No moments survive from a start with parallel spins.", "The band gap is direct, at the zone-boundary point k = (0, 0.5, 1). Here k is in the reciprocal axes of the conventional cell."]}, "run_times": {"relaxation_and_ground_state": ["The learned potential PET-MAD, first guess at the structure, which DFT may not use (4 atoms): 10 s on 4 vCPUs (AMD EPYC).", "r²SCAN+rVV10 single point, 2 runs (4 atoms): 6 s (32 k-points) and 39 s (64 k-points, spin-polarised) on 4 vCPUs.", "r²SCAN+rVV10 relaxation, 2 runs (4 atoms): 60 s (64 k-points, 8 steps) and 62 s (256 k-points, 4 steps) on 4 vCPUs.", "r²SCAN+rVV10 single point with band energies, 3 runs (4 atoms, 64 k-points): from 9 s (bands at 31 k-points) to 28 s (bands at 56 k-points) on 4 vCPUs, summing to 60 s.", "r²SCAN+rVV10+SOC single point with band energies (4 atoms, 32 k-points, bands at 7 k-points): 21 s on 4 vCPUs (AMD EPYC).", "Together these used 17 vCPU-minutes."]}}